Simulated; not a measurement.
{"formula": "CaNb2O6", "space_group": "Pbcn", "property": "the electronic and static permittivities, Born charges and optical vibrations at Γ", "method": {"name": "the dielectric response, starting from the crystal as relaxed in r²SCAN+rVV10", "program": "our DFT code", "run_in": "r²SCAN+rVV10", "as_run": ["Our DFT code calculated the response to a field by perturbation theory in r²SCAN, and the vibrations at Γ from displacements in r²SCAN+rVV10, for the relaxed crystal."], "by_quantity": ["birefringence: r²SCAN, of the electrons alone, at long wavelengths; in size", "electronic permittivity: r²SCAN", "refractive index: r²SCAN, of the electrons alone, at long wavelengths"], "in_general": "Perturbation theory gives the electronic permittivity and, except in most magnets, the Born charges. Where it can't take the ground state's functional, another stands in. Harmonic vibrations give the ions' part. Against measurements, r²SCAN's electronic permittivity was typically 5% off (HSE06's 2%), at worst 31% high or 66% low, and the top frequency 3%. Across 120 crystals, r²SCAN's static permittivity was typically 4% off below 20, and 21% above. Our DFT code gives the electrons' response and force constants. A repeat uses VASP. Our own scripts take slopes where runs give only forces or Berry phases, impose symmetry and sum rules, find the modes, and apply Gonze and Lee's formulas."}, "notes": ["Our DFT code calculated the response to a field by perturbation theory in r²SCAN, and the vibrations at Γ from displacements in r²SCAN+rVV10, for the relaxed crystal."], "values": {"electronic_permittivity": "4.41 (in r²SCAN)", "static_permittivity": 18.3, "refractive_index": "2.099 (in r²SCAN)", "birefringence": "0.117 (in r²SCAN)", "lowest_optical_vibration_at_Γ_in_cm⁻¹": 62, "highest_vibration_at_Γ_without_the_longitudinal_shift_in_cm⁻¹": 911, "highest_vibration_at_Γ_with_the_longitudinal_shift_in_cm⁻¹": 911}, "structure": {"cell": {"a": 14.968, "b": 5.726, "c": 5.206}, "sites": [["Ca", "4c", 0, 0.2261, 0.25], ["Nb", "8d", 0.1648, 0.3123, 0.6968], ["O", "8d", 0.0886, 0.0934, 0.5914], ["O", "8d", 0.0983, 0.4326, 0.9848], ["O", "8d", 0.2425, 0.3617, 0.3725]], "relaxed_in": "r²SCAN+rVV10", "starting_structure": "a measured one from the Crystallography Open Database"}, "notes_on_the_results": {"notes": ["Electronic permittivity ε∞, with the ions held: 4.23 along a, 4.27 along b and 4.72 along c, with a mean of 4.41. Well below the gap and above the vibrations, the mean gives a refractive index of 2.099, and the birefringence is 0.117.", "Born charges in e, as means over directions: Ca +2.90 (principal values +2.47, +2.49 and +3.74), Nb +5.67 (principal values +4.59, +5.79 and +6.63), O1 −2.09 (principal values −3.70, −1.47 and −1.10), O2 −2.53 (principal values −4.11, −2.13 and −1.34), O3 −2.50 (principal values −4.45, −2.20 and −0.85).", "Static permittivity, with the ions free and the cell held: 17.1 along a, 15.6 along b and 22.3 along c, with a mean of 18.3. Of the 13.9 that the ions add to the mean, 2.01 comes from the vibration at 252 cm⁻¹ (kinetic energy 50% O and 41% Nb), 1.41 from that at 137 cm⁻¹ (60% O and 36% Ca) and 1.40 from that at 271 cm⁻¹ (76% O and 21% Nb). The lowest vibration that adds 0.1 or more is at 108 cm⁻¹ (44% O, 36% Nb and 20% Ca), and adds 0.36. The polar vibrations' mean frequency, weighted by what each adds and taken over inverse squares, is 224 cm⁻¹.", "Optical vibrations at Γ, without the longitudinal shift, run from 62 to 911 cm⁻¹, and number 105. The lowest one's kinetic energy is 66% Nb and 33% O, and the highest one's 85% O and 15% Nb. With the field that a long polar wave brings, the polar vibrations reach 909 cm⁻¹ at most, so the highest frequency is still the 911 of one that isn't polar."]}, "run_times": {"this_calculation": ["Our DFT code, r²SCAN+rVV10 finite-difference Γ-point phonons with their ground state (36 atoms, 24 k-points): 34 min on 16 vCPUs (AMD EPYC).", "Our DFT code, r²SCAN DFPT permittivity and Born charges with their ground state (36 atoms, 24 k-points, 96-point k-mesh for the field's response in a reduced basis): 7.5 min on 16 vCPUs (Intel Xeon).", "Together these used 11 vCPU-hours."]}}